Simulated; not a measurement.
{"formula": "KNO3", "space_group": "R3m", "property": "refractive index and optical absorption", "method": {"name": "r²SCAN by independent particles, moved to HSE06's gap, without excitons, local fields, phonons or spin–orbit coupling", "program": "dft", "known_error": "In our tests on 54 crystals with direct gaps over 1.2 eV, it missed the refractive index measured below the gap by 3% on average, while Abbe numbers were about a quarter too high, and absorption near the edge was often only half the measured."}, "notes": ["Local fields, which are strong in a molecule or a molecular ion, would lower the index most along its bonds, and can halve the birefringence.", "The nitrate ion also absorbs light near 4.1 eV, by an excitation within the ion, which a band gap leaves out (in water at 303 nm: Holliman et al., 2017, Sci. Rep. 7, 11105).", "Coordinates of k are in the reciprocal axes of the conventional cell.", "The remaining notes are on the crystal's structure and ground state.", "The gap in r²SCAN is typically 20 to 30% too narrow, by our tests."], "structure": {"cell": {"a": 5.446, "c": 8.827}, "sites": [["K", "3a", 0, 0, 0], ["N", "3a", 0, 0, 0.4362], ["O", "9b", 0.1329, 0.8671, 0.4348]], "relaxed_in": "r²SCAN", "starting_structure": "a measured one from the Crystallography Open Database"}, "values": {"refractive_index_at_long_wavelengths": 1.54, "electronic_permittivity": 2.37, "refractive_index_at_589_nm": 1.56, "refractive_index_at_589_nm_by_polarisation": {"across c": 1.64, "along c": 1.37}, "birefringence_at_long_wavelengths": 0.26, "birefringence_at_589_nm": 0.279, "abbe_number": 43, "onset_of_direct_absorption_at_1_per_μm_eV": 6.53, "onset_above_band_gap_eV": 1.41, "onset_of_direct_absorption_at_10_per_μm_eV": 6.58, "direct_absorption_at_589_nm_per_μm": 0, "efficiency_of_an_ideal_solar_cell_0.5_μm_thick_by_direct_absorption_percent": 0.0}, "measured": ["Measured on KNO3 (Pnma): refractive index 1.335 (at 589 nm, lower of two listed indices).", "Measured on KNO3 (niter, Pnma): size of the birefringence 0.172 (single crystal, at 589 nm).", "Measured on KNO3 (orthorhombic nitre, Pnma): size of the birefringence 0.17 (at 589 nm)."], "ground_state": {"method": "r²SCAN", "program": "dft", "energy_above_hull_meV_per_atom": 0, "magnetic_order": "none"}, "notes_on_the_results": {"notes": ["Every transition is moved up by 1.49 eV, which makes the least direct gap 5.12 eV, as in HSE06. That is also its band gap.", "The transition across r²SCAN's least direct gap, at the zone-boundary point k = (0, 0, 1.5), is forbidden or nearly so: its Kane energy 2|p|²/m is under 0.01 eV. The first transition at that point whose mean Kane energy is 1 eV or more lies 1.43 eV higher.", "Direct absorption that is under 1 per μm, but can still matter in a thick piece, begins at the least direct gap of 5.12 eV.", "Some polarisation reaches 1 per μm at 6.52 eV, and at 6.97 eV all of them do, a spread of 0.45 eV. By axis, it is first reached at 6.52 eV across c and 6.97 eV along c.", "Up to 12 eV, the mean ε₂, smoothed, has peaks of 6.3 at 7.3 eV and 1.0 at 11.0 eV.", "The onsets share the error of HSE06's gap. In our tests on crystals other than halides to which it gave 4 to 6 eV, HSE06 missed 14 measured band gaps by 0.4 eV on average, nearly always too narrow, and 28 edges of absorption by as much, either way."]}, "run_times": {"this_property": ["HSE06 single point with band energies (5 atoms, 80 k-points, bands at 2 k-points): 7 s on 16 vCPUs (AMD EPYC).", "r²SCAN single point with independent-particle optics, 2 runs (5 atoms, 200 k-points): 5 s (1 k-point for the optics, 10 empty bands) and 23 s (17 empty bands) on 4 vCPUs (AMD EPYC).", "Together these used 3.7 vCPU-minutes."]}}